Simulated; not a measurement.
{"formula": "Rb3NpPu3S8", "space_group": "R-3m", "property": "relaxed structure and formation energy", "method": {"name": "r²SCAN+rVV10", "program": "dft", "known_error": "On compounds of Pa to Cm in our tests, with or without rVV10, it missed over 50 measured formation enthalpies by 0.07 to 0.08 eV per atom and 147 volumes by 2.2% on average."}, "notes": ["A learned potential took the relaxation's first steps, and DFT finished it. No distortion of lower symmetry was looked for, except any that an order of spins or orbitals brings, so the crystal may be unstable against one.", "The values with spin–orbit coupling rest on a further run, with no atom moved and the spins started along c. All the others leave it out. With Pa to Cm we haven't tested the coupling's effect on the formation energy against measurement, and it can differ much between functionals and between programs.", "The hull is built from a list of measured and predicted phases of these elements, in the same method. Most of those were relaxed by a learned potential and then loosely by DFT, which in a few left the potential's cell as it was.", "In our tests the cohesive energies of Th to Cm missed by up to 1 eV per atom.", "The density takes Pu's mass number as 244.", "A label such as S1 counts that element's sites, in the structure's order.", "The formation energy is relative to bcc Rb, α-Np, distorted δ-Pu (not its usual form, antiferromagnetic in r²SCAN+rVV10, unlike the real metal) and orthorhombic S₈.", "Our list of phases has no other structure of this formula, so none was compared.", "A partly filled 5f shell has several states in r²SCAN, and a calculation can end in one that is up to 0.1 eV per atom above the lowest, with another gap and another ranking of the magnetic orders.", "The moments on neptunium and plutonium are the spins alone, without the orbital moment, which opposes the spin and is usually as large or larger. The real moments on neptunium and plutonium, and their order, may be quite different, or they may vanish. With five 5f electrons plutonium's real moment is about 1 μB at most, and with six it is zero, so a larger spin here doesn't mean a larger real moment.", "Neptunium and plutonium have no stable isotopes, so this crystal is radioactive.", "Its two gaps alone don't show whether spin–orbit coupling has inverted the bands.", "With spin–orbit coupling a gap in r²SCAN+rVV10 is usually too narrow, unless the bands are inverted, so it needn't be nearer the real one than the gap without.", "r²SCAN+rVV10 can choose the wrong magnetic order, or give one to a crystal that really has none."], "caution": "Some of these results are doubtful; see the notes after them.", "structure": {"cell": {"a": 8.229, "c": 22.963}, "sites": [["Rb", "9d", 0.5, 0, 0.5], ["Np", "3a", 0, 0, 0], ["Pu", "9e", 0.5, 0, 0], ["S", "6c", 0, 0, 0.269], ["S", "18h", 0.1617, 0.8383, 0.0627]], "relaxed_in": "r²SCAN+rVV10", "before_relaxation": {"source": "a calculated one from the Alexandria database", "space_group": "R-3m", "cell": {"a": 8.168, "c": 23.28}, "sites": [["Rb", "9d", 0.5, 0, 0.5], ["Np", "3a", 0, 0, 0], ["Pu", "9e", 0.5, 0, 0], ["S", "6c", 0, 0, 0.2707], ["S", "18h", 0.1636, 0.8364, 0.061]]}}, "values": {"formation_energy_eV_per_atom": -1.939, "energy_above_hull_meV_per_atom": 0, "cohesive_energy_eV_per_atom": 4.81, "band_gap_eV": 0.4, "gap_is_direct": false, "least_direct_gap_eV": 0.48, "density_g_per_cm3": 5.48, "volume_Å3_per_atom": 29.93, "magnetic_order": "ferromagnetic", "kind_of_order_is_decided_in_this_method": false, "net_moment_μB_per_formula_unit": 18.0, "formation_energy_with_spin_orbit_eV_per_atom": -1.923, "band_gap_with_spin_orbit_eV": 0.25, "dimensions_of_bonding": 3, "is_polar": false, "nearest_neighbours_Å": {"Np–S": 2.72, "Pu–S": 2.8, "Rb–S": 3.34}, "neighbours": {"Rb": "6 S at 3.34 Å", "Np": "6 S at 2.72 Å [NpS₆ octahedron, angles 85 to 95°]", "Pu": "6 S (2 at 2.80 and 4 at 2.81 Å) [PuS₆ octahedron, angles 82 to 98°]", "S1": "3 Pu at 2.80 Å and 3 Rb at 3.34 Å", "S2": "1 Np at 2.72 Å, 2 Pu at 2.81 Å and 2 Rb at 3.34 Å"}, "lowest_mixture_of_other_formulas": [{"formula": "RbPuS2", "space_group": "R-3m", "share_of_atoms": 0.533, "formation_energy_eV_per_atom": -1.953, "structure_is_by_analogy": true}, {"formula": "NpPu2S5", "space_group": "Pnma", "share_of_atoms": 0.267, "formation_energy_eV_per_atom": -2.064, "structure_is_by_analogy": true}, {"formula": "Rb2NpS3", "space_group": "C2/m", "share_of_atoms": 0.2, "formation_energy_eV_per_atom": -1.73, "structure_is_from": "Alexandria"}], "energy_above_that_mixture_meV_per_atom": -1}, "notes_on_the_results": {"notes": ["Through its 6 S, Np shares edges with 6 Pu. Through its 6 S, Pu shares edges with 2 Np and 4 Pu. That count leaves out Rb.", "The relaxed crystal is itself among the listed phases, one from Alexandria.", "The magnetic order is undecided, since the lowest states are too close to rank with confidence.", "The band gap is indirect, from Γ to the zone-boundary point k = (0, 0.5, 1). Both edges of the gap belong to the majority spin. The least direct gap within one spin lies at the zone-boundary point k = (0, 0, 1.5). r²SCAN puts the filled 5f levels of neptunium and plutonium too high and the empty ones too low, so the real gap may be much wider than r²SCAN's. Here k is in the reciprocal axes of the conventional cell.", "A run with spin–orbit coupling can settle in several states, so it was started both afresh and from the saved density of a run without the coupling. The start from the density gives the values with the coupling, since it ended 45 meV per Np or Pu atom below the fresh start, which had no gap, or one under 0.05 eV. These starts can't rule out a still lower state. Each run that read the density was on the DFT code, and its time includes a repeat of the run that saved it."]}, "run_times": {"relaxation_and_ground_state": ["The learned potential PET-OMat, first guess at the structure, which DFT may not use (15 atoms): 7 s on 4 vCPUs (AMD EPYC).", "r²SCAN+rVV10 single point, 3 runs (15 atoms, spin-polarised): from 97 s (50 k-points, light settings) to 2.1 min (25 k-points) on 4 vCPUs (Intel Xeon), summing to 5.5 min.", "r²SCAN+rVV10 single point, 15 runs (spin-polarised): from 21 s (30 atoms, 25 k-points, light settings) to 13 min (30 atoms, 49 k-points) on 16 vCPUs, summing to 35 min.", "r²SCAN+rVV10 relaxation (15 atoms, 4×4×4 k-mesh, spin-polarised, 6 steps): 3.7 min on 16 vCPUs (Intel Xeon).", "r²SCAN+rVV10 single point with band energies, 3 runs (15 atoms, spin-polarised): from 69 s (3×3×3 k-mesh, bands at 12 k-points) to 89 s (100 k-points, bands at 18 k-points) on 16 vCPUs (Intel Xeon), summing to 4.1 min.", "r²SCAN+rVV10+SOC single point with band energies (15 atoms, 3×3×3 k-mesh, bands at 12 k-points): 2.0 min on 16 vCPUs (AMD EPYC).", "r²SCAN+rVV10+SOC single point with band energies, 2 runs (15 atoms, 3×3×3 k-mesh): 25 min (bands at 12 k-points) and 56 min (with a search for the band edges over many further k-points) on 4 vCPUs (Intel Xeon).", "Together these used 18 vCPU-hours."]}}